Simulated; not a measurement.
{"formula": "Mo2RuB2", "space_group": "Pnnm", "property": "optical response and colour of a metal", "method": {"name": "r²SCAN", "program": "dft", "known_error": "In our tests on 21 metals, its reflectance near 633 nm missed the measured one by 4 percentage points in the median, but by 19 to 28 in copper, TiN and AuAl₂, and in an earlier test by 38 in VN."}, "notes": ["The spectrum is that of independent particles, without local fields or spin–orbit coupling. The free electrons' damping isn't calculated, but taken as 0.1 eV. The transitions between bands are smeared by 0.1 eV, and their lifetimes, which would smooth peaks and dips, are left out.", "A reflectance is a flat surface's at normal incidence, and the colour is that of its mirror reflection in daylight. They and ε are means over polarisations. The film is free-standing and has that mean ε, and the sunlight is AM1.5G. The sphere is far smaller than the wavelength, and a value for a range is a mean over photon energy.", "The lowest plasmon is taken as the first energy at which ε₁ rises through zero with an ε₂ under 2, or under 5 if that zero is sharp."], "values": {"unscreened_plasma_energy_of_free_electrons_eV": 3.62, "least_unscreened_plasma_energy_over_polarisations_eV": 2.91, "polarisation_of_plasmon_and_onset": "along c", "lowest_plasmon_eV": null, "interband_onset_eV": null, "reflectance_percent": {"450 nm": 56, "550 nm": 59, "633 nm": 64, "650 nm": 65}, "permittivity_at_633_nm": {"ε1": -4.3, "ε2": 34}, "interband_ε2": {"0.5 eV": 98, "0.75 eV": 71, "1 eV": 57, "1.25 eV": 43, "1.5 eV": 37, "2 eV": 33, "3 eV": 19, "5 eV": 13}, "plasmonic_quality_−ε1/ε2_at_633_nm": 0.13, "colour_CIELAB": {"L*": 82, "a*": 2, "b*": 4, "C*": 5}, "sunlight_absorbed_by_an_opaque_piece_percent": 36, "daylight_through_a_10_nm_film_percent": 16, "width_of_hyperbolic_range_eV": 0.0, "absorption_of_a_small_sphere_in_water_um2_per_um3": {"400 to 700 nm": 11, "700 to 1350 nm": 3.3}, "mean_interband_ε2_from_800_to_2500_nm": 58}, "structure": {"cell": {"a": 7.473, "b": 9.578, "c": 3.077}, "sites": [["Mo", "4g", 0.0775, 0.1389, 0], ["Mo", "4g", 0.3075, 0.8693, 0], ["Ru", "4g", 0.1187, 0.6069, 0], ["B", "4g", 0.3788, 0.2662, 0], ["B", "4g", 0.3857, 0.46, 0]], "relaxed_in": "r²SCAN", "starting_structure": "a calculated one from the Materials Project"}, "ground_state": {"method": "r²SCAN", "program": "dft", "energy_above_hull_meV_per_atom": 15, "magnetic_order": "none"}, "notes_on_the_results": {"notes": ["The free electrons' plasma energy is 3.62 eV (2.9 along a, 3.7 along b and 4.1 along c). The plasmon is given for light polarised along c, where the crystal conducts best. That polarisation's ε₁ first rises through zero at 1.28 eV, but with an ε₂ of 41 that is too damped to count as a plasmon. That polarisation has no plasmon up to 24 eV.", "For light polarised along c, the ε₂ of the transitions between bands is already over 1 at 0.3 eV, the lowest energy that is looked at, so no onset is given.", "At 633 nm, depending on the polarisation, it reflects 62% along a, 66% along b and 66% along c, a contrast of 4 points.", "The absorption of a small sphere of it in water has no strong, clear peak between 0.5 and 5 eV, but rises to 42 μm² per μm³ by 5 eV. The sphere's plasmon needs ε₁ near −3.5 and a small ε₂.", "From 2.79 eV to 4.29 eV, ε₁ is negative for one polarisation and positive for another, and that is the widest of several such stretches. But to count as hyperbolic it has to be larger in size than ε₂ in both, and no such range is 0.05 eV wide. Within that stretch it comes nearest at 3.42 eV, where ε is 3.2 + 18i along a, 2.2 + 16i along b and −3.6 + 21i along c."]}, "run_times": {"this_property": ["r²SCAN single point with independent-particle optics (20 atoms, 280 k-points, 133 empty bands): 22 min on 16 vCPUs (AMD EPYC)."]}}